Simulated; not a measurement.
{"formula": "YBi2ScO6", "space_group": "R3", "property": "band gap", "method": {"name": "HSE06, without phonons or spin–orbit coupling, but for the values that name the coupling", "program": "dft", "known_error": "In our tests on 56 compounds of Tl, Pb or Bi, HSE06 without spin–orbit coupling missed the measured gap by 0.5 eV on average, and was usually too wide."}, "notes": ["The change that spin–orbit coupling makes to the gap is from HSE06 made self-consistent with it.", "In our tests on 16 gaps under 4 eV, HSE06 with the coupling was 0.2 eV narrower than measured on average, and it can be 1 eV narrower in an ionic crystal.", "Coordinates of k are in the reciprocal axes of the conventional cell."], "values": {"band_gap_eV": 4.25, "gap_type": "indirect", "valence_top_at": "zone-boundary point k = (0, 0, 1.5)", "conduction_bottom_at": "zone-boundary point k = (0, 0.5, 1)", "least_direct_gap_eV": 4.39, "least_direct_gap_at": "zone-boundary point k = (0, 0.5, 1)", "band_gap_with_spin_orbit_eV": 3.79, "least_direct_gap_with_spin_orbit_eV": 3.88}, "structure": {"cell": {"a": 5.905, "c": 14.752}, "sites": [["Y", "3a", 0, 0, 0], ["Bi", "3a", 0, 0, 0.2152], ["Bi", "3a", 0, 0, 0.7145], ["Sc", "3a", 0, 0, 0.5038], ["O", "9b", 0.0225, 0.4264, 0.7781], ["O", "9b", 0.0486, 0.7603, 0.6078]], "relaxed_in": "r²SCAN", "starting_structure": "a calculated one from the Alexandria database"}, "ground_state": {"method": "r²SCAN", "program": "dft", "energy_above_hull_meV_per_atom": 65, "band_gap_eV": 3.55, "band_gap_with_spin_orbit_eV": 3.08, "magnetic_order": "none"}, "run_times": {"this_property": ["HSE06 single point with band energies, 2 runs (10 atoms): 18 s (3×3×3 k-mesh, bands at 4 k-points) and 20 s (50 k-points, bands at 3 k-points) on 16 vCPUs (AMD EPYC).", "HSE06+SOC single point with band energies (10 atoms, 3×3×3 k-mesh, bands at 4 k-points): 89 s on 16 vCPUs (AMD EPYC).", "Together these used 34 vCPU-minutes."]}}